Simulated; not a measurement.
{"formula": "MgSnSb2", "space_group": "I-42d", "property": "Seebeck coefficient against doping and temperature", "of": {"carriers": "electrons"}, "method": {"name": "Boltzmann equation at a constant relaxation time, on HSE06's bands with spin–orbit coupling, as our own script fitted them to its levels and r²SCAN's", "program": "The DFT code and BoltzTraP2 26.3.1", "known_error": "In our tests on 16 doped crystals with gaps under 1 eV in r²SCAN, it missed 66 measured coefficients by 20 μV/K in the median, and nine in ten by under 70."}, "notes": ["BoltzTraP2 interpolated the bands from 162 k-points that symmetry leaves distinct, and misses further points near the edges by about 5 meV.", "Each mass is that of one parabolic band with as many electrons and the same conductivity or Seebeck coefficient. Those are of the electrons alone, and count the undoped crystal's own among them.", "The values without an axis are for grains of all orientations side by side.", "While one sign of carrier conducts, the coefficient depends on how the relaxation time changes with energy, and not on its length. The second set of values has scattering in proportion to the density of states, which in doped crystals missed measurements by more, nearly always falling short, and sometimes had the wrong sign.", "Doping only moves the Fermi level in the static crystal's bands, which is crude at 10²¹ per cm³. Phonon drag and polarons are left out, and whether the crystal can be so doped or so heated isn't calculated.", "The remaining notes are on the crystal's structure and ground state.", "Without spin–orbit coupling, a narrow gap in r²SCAN+rVV10 of a compound of Sb, Te, Hg or Tl can be too wide as well as too narrow.", "With spin–orbit coupling a gap in r²SCAN+rVV10 is usually too narrow, so it needn't be nearer the real one than the gap without."], "caution": "Some of these results are doubtful; see the notes after them.", "values": {"net_doping_per_cm3": [1e+18, 1e+19, 1e+20, 1e+21], "seebeck_coefficient_microvolt_per_K": {"300 K": [-211, -135, -95, -40], "600 K": [-439, -281, -174, -75], "900 K": [-566, -395, -236, -103]}, "seebeck_coefficient_with_scattering_by_density_of_states_microvolt_per_K": {"300 K": [-124, 22, 4, -1], "600 K": [-255, -79, 17, 1], "900 K": [-362, -175, -25, 4]}, "seebeck_coefficient_by_axis_microvolt_per_K": {"a": {"300 K": [-213, -139, -96, -41], "600 K": [-445, -286, -176, -77], "900 K": [-571, -399, -239, -107]}, "c": {"300 K": [-206, -126, -93, -38], "600 K": [-427, -270, -170, -69], "900 K": [-552, -385, -229, -94]}}, "conductivity_over_relaxation_time_1e18_per_ohm_m_s": {"300 K": [0.28, 1.8, 11, 65], "600 K": [0.15, 1.3, 9.6, 60], "900 K": [0.1, 0.94, 8.0, 53]}, "conductivity_over_relaxation_time_by_axis_1e18_per_ohm_m_s": {"a": {"300 K": [0.27, 1.9, 11, 70], "600 K": [0.16, 1.4, 10, 64], "900 K": [0.1, 0.99, 8.5, 57]}, "c": {"300 K": [0.28, 1.8, 9.5, 57], "600 K": [0.14, 1.2, 8.5, 51], "900 K": [0.091, 0.84, 7.0, 44]}}, "undoped_seebeck_coefficient_microvolt_per_K": {"600 K": -355, "900 K": -182}, "undoped_seebeck_coefficient_with_scattering_by_density_of_states_microvolt_per_K": {"600 K": -676, "900 K": -403}, "undoped_seebeck_coefficient_by_axis_microvolt_per_K": {"a": {"600 K": -379, "900 K": -208}, "c": {"600 K": -306, "900 K": -126}}, "undoped_conductivity_over_relaxation_time_1e18_per_ohm_m_s": {"600 K": 0.0006, "900 K": 0.022}, "undoped_conductivity_over_relaxation_time_by_axis_1e18_per_ohm_m_s": {"a": {"600 K": 0.00061, "900 K": 0.022}, "c": {"600 K": 0.0006, "900 K": 0.021}}, "undoped_carriers_of_each_sign_per_cm3": {"600 K": 2700000000000000.0, "900 K": 1.4e+17}, "fermi_level_above_the_conduction_band_bottom_eV": {"300 K": [0.02, 0.12, 0.24, 0.44], "600 K": [-0.08, 0.05, 0.2, 0.42], "900 K": [-0.24, -0.06, 0.13, 0.39]}, "conductivity_mass_in_electron_masses": {"300 K": [0.1, 0.15, 0.26, 0.43], "600 K": [0.19, 0.21, 0.29, 0.47], "900 K": [0.29, 0.3, 0.35, 0.53]}, "seebeck_mass_in_electron_masses": {"300 K": [0.11, 0.24, 0.73, 1.3], "600 K": [0.33, 0.44, 0.82, 1.3], "900 K": [0.68, 0.72, 0.94, 1.2]}, "highest_power_factor_over_relaxation_time_1e10_W_per_m_K2_s": {"300 K": 13, "600 K": 39, "900 K": 63}, "doping_at_that_power_factor_per_cm3": {"300 K": 4e+20, "600 K": 4e+20, "900 K": 5e+20}, "seebeck_coefficient_at_that_power_factor_microvolt_per_K": {"300 K": -63, "600 K": -111, "900 K": -142}, "with_a_coefficient_of_at_least_100_microvolt_per_K": {"highest_power_factor_over_relaxation_time_1e10_W_per_m_K2_s": {"300 K": 8.7}, "doping_at_that_power_factor_per_cm3": {"300 K": 8e+19}, "seebeck_coefficient_at_that_power_factor_microvolt_per_K": {"300 K": -100}}, "gap_of_these_bands_eV": 0.85}, "structure": {"cell": {"a": 6.538, "c": 12.842}, "sites": [["Mg", "4a", 0, 0, 0], ["Sn", "4b", 0, 0, 0.5], ["Sb", "8d", 0.249, 0.25, 0.125]], "relaxed_in": "r²SCAN+rVV10", "starting_structure": "a calculated one, made by putting other elements into a structure from the Materials Project or the Crystallography Open Database and relaxing it with the learned potential PET-OMat"}, "ground_state": {"method": "r²SCAN+rVV10", "program": "dft", "energy_above_hull_meV_per_atom": 22, "magnetic_order": "none"}, "notes_on_the_results": {"notes": ["The bands are r²SCAN's, corrected by a fit to HSE06's own levels at 36 k-points. Near the edges the fit misses a point that is left out of it by about 2 meV, on average.", "The bands have a gap of 0.85 eV, against a gap of 0.63 eV in r²SCAN with spin–orbit coupling.", "Within 0.3 eV of their bottom, the conduction bands have minima at Γ (one valley), at the zone-boundary point k = (0.5, 0.5, 0) (2 valleys, 0.13 eV higher), at the zone-boundary point k = (0, 0, 1) (one valley, in one spin–orbit branch, 0.23 eV higher), at the zone-boundary point k = (0.5, 0.5, 0) (2 valleys, 0.24 eV higher) and further off at other points. Here k is in the reciprocal axes of the conventional cell. Valleys with a barrier of under 15 meV between them count as one. Where the coupling parts the spins, a valley that is named for a point may lie beside it.", "The undoped crystal's own electrons and holes change the coefficient by 10 μV/K or more up to 10¹⁸ per cm³ at 900 K, and the second set's often at heavier doping and lower temperature too. Those values hang on the gap, and on giving electrons and holes the same relaxation time.", "The undoped values hang on the gap, and the coefficient above all on the assumption that electrons and holes have the same relaxation time. At 600 K they hold only for a perfect crystal, since a real one's defects can outnumber so few carriers. At 300 K the gap is too wide for the sums to give them.", "The highest power factor is sought among the dopings of 10¹⁷ to 10²¹ per cm³ that give the coefficient the carriers' own sign, and leave the Fermi level within 0.5 eV of the gap. At 300 K its coefficient is under 100 μV/K in size, so the carriers' own conduction of heat would leave a poor thermoelectric."]}, "run_times": {"this_property": ["r²SCAN single point, 2 runs (8 atoms): 6 s (32 k-points) and 10 s (147 k-points) on 4 vCPUs.", "r²SCAN single point with band energies, 2 runs (8 atoms, 75 k-points): 9 s (bands at 3 k-points) and 23 s (bands at 61 k-points) on 4 vCPUs (Intel Xeon 6975P-C).", "r²SCAN+SOC single point with band energies, 5 runs (8 atoms, 75 k-points): from 7 s (bands at 5 k-points) to 46 s (bands at 84 k-points) on 16 vCPUs (AMD EPYC), summing to 2.0 min.", "Gaussian-process model of a hybrid's correction to the bands, 3 runs: 2 s each on 4 vCPUs (AMD EPYC), summing to 6 s.", "HSE06+SOC single point with band energies, 2 runs (8 atoms, 16 k-points, light settings): 3.8 min (bands at 13 k-points) and 4.2 min (bands at 18 k-points) on 16 vCPUs (AMD EPYC).", "BoltzTraP2, band interpolation and Boltzmann transport (8 atoms, 16 bands, 162 irreducible k-points): 11 s on 4 vCPUs (AMD EPYC).", "BoltzTraP2, band interpolation and search for valleys (8 atoms, 16 bands, 162 irreducible k-points): 8 s on 4 vCPUs (AMD EPYC).", "Together these used 2.7 vCPU-hours."]}}